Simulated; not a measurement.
{"formula": "SrErCuS3", "space_group": "Cmcm", "property": "electronic permittivity and Born charges", "method": {"name": "HSE06 perturbation theory, with the ions held, on the structure from r²SCAN", "program": "our DFT code", "known_error": "In our tests of HSE06 on 19 crystals without moments, the electronic permittivity was typically 2% from the measured one, and at worst 35% too low, but no tested crystal had 4f in the core."}, "notes": ["The indices and the reflectance, at normal incidence, hold well below the gap and above the vibrations, and the polarisability is by Clausius and Mossotti's relation. A single permittivity is a mean over directions, and the single index and the reflectance follow from the mean electronic permittivity. The principal indices are listed lowest first, and the birefringence is their spread.", "Tensors have x along a and y in the plane of a and b, and a Born tensor is that of the atom at its site's listed position, with a row for each direction of the field. An element's sites are numbered in the structure's order.", "The structure's stability wasn't tested in HSE06.", "The remaining notes are on the crystal's structure and ground state.", "Er is calculated as trivalent, with its 4f electrons held in the core, so their moment and levels are left out. Its PAW file is pslibrary's, regenerated with an added f projector that was set by agreement with VASP.", "r²SCAN puts Cu's and Ag's filled d levels too high, so such a compound's gap is typically 0.6 to 1.1 eV too narrow, and can close."], "caution": "Some of these results are doubtful; see the notes after them.", "structure": {"cell": {"a": 3.91, "b": 12.998, "c": 10.105}, "sites": [["Sr", "4c", 0, 0.2517, 0.25], ["Er", "4a", 0, 0, 0], ["Cu", "4c", 0, 0.5277, 0.25], ["S", "4c", 0, 0.9249, 0.25], ["S", "8f", 0, 0.3646, 0.5675]], "relaxed_in": "r²SCAN", "starting_structure": "a measured one from the Crystallography Open Database"}, "values": {"electronic_permittivity": 5.63, "refractive_index": 2.37, "principal_refractive_indices": [2.275, 2.417, 2.423], "birefringence": 0.147, "reflectance_below_the_gap": 0.166, "electronic_polarisability_Å3_per_formula_unit": 18.6, "electronic_permittivity_tensor": [[5.87, 0, 0], [0, 5.18, 0], [0, 0, 5.84]], "born_charges_e": [{"site": "Sr", "mean": 2.78, "tensor": [[2.55, 0, 0], [0, 3.35, 0], [0, 0, 2.45]]}, {"site": "Er", "mean": 3.7, "tensor": [[4.3, 0, 0], [0, 2.4, 0.26], [0, 0.33, 4.39]]}, {"site": "Cu", "mean": 0.39, "tensor": [[0.46, 0, 0], [0, 0.4, 0], [0, 0, 0.32]]}, {"site": "S1", "mean": -2.26, "tensor": [[-2.0, 0, 0], [0, -1.87, 0], [0, 0, -2.92]]}, {"site": "S2", "mean": -2.31, "tensor": [[-2.66, 0, 0], [0, -2.14, 0.27], [0, 0.4, -2.12]]}]}, "ground_state": {"method": "r²SCAN", "program": "our DFT code", "energy_above_hull_meV_per_atom": 0, "magnetic_order_without_4f_moments": "none"}, "notes_on_the_results": {"notes": ["The field's k-mesh was a little too coarse. So HSE06's response is corrected by two thirds of the change that r²SCAN shows from that mesh to a converged one, since HSE06's electronic permittivity changed by about that share in our tests. Uncorrected, the mean electronic permittivity is 5.52."]}, "run_times": {"this_property": ["Our DFT code, HSE06 single point (12 atoms, 24 k-points): 72 s on 16 vCPUs (Intel Xeon).", "Our DFT code, HSE06 DFPT permittivity and Born charges with their ground state (12 atoms, 24 k-points): 18 min on 16 vCPUs (Intel Xeon).", "Our DFT code, r²SCAN DFPT permittivity and Born charges with their ground state (12 atoms, 24 k-points): 4.0 min on 4 vCPUs (Intel Xeon).", "Our DFT code, r²SCAN DFPT permittivity and Born charges with their ground state (12 atoms, 81 k-points, 160-point k-mesh for the field's response in a reduced basis, 336-point k-mesh for the sum of the electric susceptibility): 2.0 min on 16 vCPUs (AMD EPYC).", "Together these used 6.0 vCPU-hours."]}}